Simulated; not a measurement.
{"formula": "NiCr2O4", "space_group": "Fd-3m", "property": "relaxed structure and ground state", "method": {"name": "vdW-DF2", "program": "VASP 6.6.1", "in_general": "The crystal is relaxed with density functional theory in VASP, a plane-wave PAW code, using vdW-DF2, a nonlocal van der Waals functional, with spin. DFT starts from a learned potential's guess (PET-MAD or PET-OMat) where that lies near the starting structure, and from the starting structure too where the guess goes far. A few collinear magnetic orders are tried wherever a moment survives, and the relaxation keeps the starting symmetry unless such an order lowers it. All this is at 0 K, for perfectly ordered crystals, without zero-point energy, spin–orbit coupling or a Hubbard U. VASP gives the energies, forces and stresses, and our own optimiser moves the atoms and the cell, with the stress corrected for the finite cutoff.", "caveats": ["This functional's exchange is a GGA's, which makes a magnetic insulator's gap far too narrow, or closes it. In our test rev-vdW-DF2 gave NiCl₂ 1.0 eV, where HSE06 gave 4.2.", "The ground state's runs didn't search the filling of the open d or f shell, so a state of lower energy, perhaps with a gap, may have been missed."]}, "notes": ["This functional's exchange is a GGA's, which makes a magnetic insulator's gap far too narrow, or closes it. In our test rev-vdW-DF2 gave NiCl₂ 1.0 eV, where HSE06 gave 4.2."], "values": {"volume_Å3_per_atom": 10.97, "density_g_per_cm3": 4.9, "formation_energy_eV_per_atom": -1.942, "band_gap_eV": 0.0, "magnetic_order": "ferrimagnetic", "net_spin_moment_μB_per_formula_unit": 4.0, "largest_atomic_spin_moment_μB": 2.34}, "structure": {"origin_choice": 2, "cell": {"a": 8.502}, "sites": [["Ni", "8a", 0.125, 0.125, 0.125], ["Cr", "16d", 0.5, 0.5, 0.5], ["O", "32e", 0.2628, 0.2628, 0.2628]], "relaxed_in": "vdW-DF2", "starting_structure": "a measured one from the Crystallography Open Database", "before_relaxation": {"space_group": "Fd-3m", "origin_choice": 2, "cell": {"a": 8.309}, "sites": [["Ni", "8a", 0.125, 0.125, 0.125], ["Cr", "16d", 0.5, 0.5, 0.5], ["O", "32e", 0.2615, 0.2615, 0.2615]]}}, "measured": ["Measured at 302 K: a = 8.309 Å (Ueno et al., Acta Crystallographica C, 1999; COD 2009226). The relaxed volume is 7.1% larger. In the measured cell, the relaxed fractional coordinates put every atom within 0.02 Å of its measured place."], "notes_on_the_results": {"notes": ["Relaxed NiCr₂O₄: space group Fd-3m, 14 atoms in the primitive cell, 10.97 Å³ per atom, 4.90 g/cm³", "Neighbours: Ni has 4 O at 2.03 Å [NiO₄ tetrahedron]. Cr has 6 O at 2.02 Å [CrO₆ octahedron, angles 84 to 96°]. O has 3 Cr at 2.02 Å and 1 Ni at 2.03 Å. The shortest Cr–Cr distance is 3.01 Å, Ni–Cr 3.52 Å and Ni–Ni 3.68 Å.", "Formation energy: −1.942 eV per atom, from ferromagnetic fcc Ni (space group Fm-3m), antiferromagnetic bcc Cr (space group Im-3m) and O₂ molecules.", "Magnetism: undecided, since the lowest states are too close to rank with confidence. One has a net moment of 1.0 μB per formula unit, and the results here are for another, which is ferrimagnetic, with a net moment of 4.00 μB per formula unit (μ₀M = 0.607 T). Spins are parallel out to 3.01 Å, and opposed in all of the Cr–Ni pairs at 3.52 Å and in none of the Ni–Ni pairs at 3.68 Å. The moments within atomic spheres, whose radii are about 0.4 of each atom's shortest bond and so grow with it, are Ni −1.31, Cr 2.34, O −0.04 μB.", "This is the lowest state found from 11 collinear starts. On the structure relaxed from parallel spins, rougher runs with fewer k-points give the states these energies in meV per Ni or Cr atom, by the share of pairs that are opposed: this order (none of Cr–Cr at 3.01 Å, all of Cr–Ni at 3.52 Å and none of Ni–Ni at 3.68 Å), 0; half of Cr–Cr at 3.01 Å, 3/4 of Cr–Ni at 3.52 Å and none of Ni–Ni at 3.68 Å, +7.3; 2/3 of Cr–Cr at 3.01 Å, half of Cr–Ni at 3.52 Å and half of Ni–Ni at 3.68 Å, +14.9. Some spins of a parallel start turned over by themselves, so there is no relaxed parallel state to compare with. The list leaves out further states, from +17.8 up.", "Band gap (vdW-DF2): none, so it is a metal. The density of states at the Fermi level, averaged over about 0.1 eV, is 0.72 per eV per atom. Its spin polarisation is 100%, in favour of the majority spin. It is a half-metal: the minority spin has a gap of 1.69 eV, with the Fermi level 1.09 eV above the gap's lower edge."]}, "run_times": {"this_calculation": ["VASP, vdW-DF2 single point, 14 runs (14 atoms): from 45 s (5×5×5 k-mesh, light settings) to 6.7 min (432 k-points, spin-polarised) on 16 vCPUs, summing to 38 min.", "VASP, vdW-DF2 single point, 3 runs (28 atoms, spin-polarised): from 4.9 min (54 k-points, light settings) to 35 min (216 k-points) on 32 vCPUs, summing to 49 min.", "The learned potential PET-OMat, finite-difference Hessian to precondition DFT's relaxation, 3 runs: from 7 s (14 atoms) to 18 s (28 atoms) on 4 vCPUs, summing to 39 s.", "VASP, vdW-DF2 relaxation, 2 runs (14 atoms, 5×5×5 k-mesh, spin-polarised, 4 steps): 9.6 to 9.7 min each on 16 vCPUs (Intel Xeon).", "VASP, vdW-DF2 relaxation (28 atoms, 36 k-points, spin-polarised, 7 steps): 46 min on 32 vCPUs (Intel Xeon).", "VASP, vdW-DF2 single point with band energies (14 atoms, 432 k-points, bands at 49 k-points, spin-polarised): 6.7 min on 16 vCPUs (Intel Xeon).", "Together these used 68 vCPU-hours."]}}